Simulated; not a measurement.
{"formula": "IrAsP", "space_group": "P2_1", "property": "elastic stiffness", "method": {"name": "r²SCAN, from the stresses under strains of about 1% with the atoms relaxed, at 0 K", "program": "dft", "known_error": "In our tests of r²SCAN on semiconductors and insulators without moments, the bulk modulus was typically 6% from the measured one (167 crystals), and the shear modulus 4%, mostly too high (57)."}, "notes": ["The constants are the independent ones, in Voigt's notation, with x along a and y in the plane of a and b.", "The first three moduli are a polycrystal's, as Hill's means of Reuss's and Voigt's bounds, and they give the sound speeds and the Debye temperature. The hydrostatic bulk modulus is a single crystal's, in the limit of zero pressure. The minimum conductivity is Cahill's estimate of what vibrations alone would carry in the same solid fully disordered, at high temperature, and isn't the crystal's.", "An elastically stable crystal can still have unstable vibrations.", "The values leave out spin–orbit coupling."], "structure": {"cell": {"a": 5.934, "b": 5.947, "c": 6.034, "beta": 112.25}, "sites": [["Ir", "2a", 0.2196, 0, 0.4676], ["Ir", "2a", 0.2365, 0.5015, 0.9501], ["As", "2a", 0.1643, 0.8801, 0.0631], ["As", "2a", 0.3416, 0.3832, 0.3805], ["P", "2a", 0.162, 0.6332, 0.5663], ["P", "2a", 0.3464, 0.1274, 0.8761]], "relaxed_in": "r²SCAN", "starting_structure": "a calculated one from the Alexandria database"}, "values": {"bulk_modulus_GPa": 187, "shear_modulus_GPa": 126, "young_modulus_GPa": 309, "poisson_ratio": 0.22, "elastically_stable": true, "elastic_constants_GPa": {"C11": 352, "C12": 84.4, "C13": 93.5, "C22": 446, "C23": 79.9, "C33": 378, "C44": 113, "C55": 106, "C66": 131, "C15": 16.6, "C25": -21.2, "C35": -31.5, "C46": -29.9}, "density_g_per_cm3": 10.0, "hydrostatic_bulk_modulus_GPa": 186, "bulk_modulus_bounds_GPa": [186, 188], "shear_modulus_bounds_GPa": [122, 131], "universal_anisotropy_index": 0.4, "bulk_over_shear_modulus": 1.48, "young_moduli_along_x_y_z_GPa": [312, 412, 335], "linear_compressibilities_along_x_y_z_per_TPa": [1.94, 1.57, 1.88], "longitudinal_sound_speed_km_per_s": 5.95, "transverse_sound_speed_km_per_s": 3.55, "mean_sound_speed_km_per_s": 3.92, "debye_temperature_K": 460, "minimum_lattice_thermal_conductivity_W_per_m_K": 1.1}, "ground_state": {"method": "r²SCAN", "program": "dft", "energy_above_hull_meV_per_atom": 37, "magnetic_order": "none"}, "notes_on_the_results": {"notes": ["The remaining notes are on the crystal's structure and ground state.", "The crystal lies 37 meV per atom above another structure of this formula, one from Alexandria in space group P2_1/c.", "At its size, the gap in r²SCAN is typically 20 to 40% too narrow, by our tests, and can be under half the real one."]}, "run_times": {"this_property": ["r²SCAN relaxation in a fixed cell for the elastic constants, 8 runs (12 atoms, 280 k-points): from 36 s to 62 s (both of those: 5 steps) on 16 vCPUs (AMD EPYC), summing to 6.7 min."]}}